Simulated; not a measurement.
{"formula": "Pu2Ni4GaSi3", "space_group": "P-4m2", "property": "plasma frequency and Fermi velocity", "method": {"name": "r²SCAN", "program": "The DFT code and BoltzTraP2 26.3.1", "known_error": "In our tests on 28 metals, its plasma frequencies missed the measured ones by 13% in the median and were mostly too high, most of all in the magnets Fe and FeSn, at 1.7 and 2.6 times the measured."}, "notes": ["BoltzTraP2 interpolated the bands from 1363 irreducible k-points. The sums over the Fermi surface are at 300 K, without spin–orbit coupling, averaged over magnetic domains. The plasma frequency is Drude's, unscreened. All electrons are taken to have one mean free path λ, which isn't calculated. Correlations that make electrons heavier are left out.", "In reality an actinide's 5f bands are much changed by spin–orbit coupling and by correlation, which are left out, so these figures are only a rough guide wherever those bands reach the Fermi level.", "These are the figures of the magnetic order that is given, and can change much with that order.", "The remaining notes are on the crystal's structure and ground state.", "A partly filled 5f shell has several states in r²SCAN, and a calculation can end in one that is up to 0.1 eV per atom above the lowest, with another gap and another ranking of the magnetic orders. In our tests, r²SCAN's volumes for metals with moments on plutonium ran from 6% too small to 10% too large.", "The ground state's moments on plutonium are the spins alone, without the orbital moments that spin–orbit coupling brings. The real moments on plutonium, and their order, may be quite different, and in many such metals they vanish.", "DFT can miss strong correlation in the 5f bands of plutonium, so the real states at the Fermi level may be quite different.", "r²SCAN can give a metal moments that are too large, or that the real one lacks, and can choose the wrong order."], "caution": "The crystal's structure or ground state is in some doubt; see the notes after the results.", "structure": {"cell": {"a": 3.998, "c": 9.498}, "sites": [["Pu", "2g", 0, 0.5, 0.2461], ["Ni", "1a", 0, 0, 0], ["Ni", "1b", 0.5, 0.5, 0], ["Ni", "2g", 0, 0.5, 0.6324], ["Ga", "1c", 0.5, 0.5, 0.5], ["Si", "1d", 0, 0, 0.5], ["Si", "2g", 0, 0.5, 0.873]], "relaxed_in": "r²SCAN", "starting_structure": "a calculated one from the Alexandria database"}, "values": {"plasma_frequency_eV": 2.31, "rms_fermi_velocity_1e5_m_per_s": 1.84, "resistivity_times_mean_free_path_1e-16_ohm_m2": 19.0, "lowest_plasma_frequency_eV": 1.21, "highest_plasma_frequency_eV": 2.7, "resistivity_times_mean_free_path_along_best_axis_1e-16_ohm_m2": 14.5, "resistivity_times_mean_free_path_along_worst_axis_1e-16_ohm_m2": 50.4}, "ground_state": {"method": "r²SCAN", "program": "dft", "energy_above_hull_meV_per_atom": 0, "magnetic_order": "antiferromagnetic"}, "notes_on_the_results": {"notes": ["The plasma frequency is 2.70 eV in the ab plane and 1.21 along c, with a root mean square of 2.31. On their own k-mesh, these sums have 0.91 states per eV and atom at the Fermi level.", "The resistivity times λ is 14.5 × 10⁻¹⁶ Ω m² in the ab plane and 50.4 along c, with a harmonic mean of 19.0.", "The remaining notes are on the crystal's structure and ground state.", "In its magnetic order, a distortion strains the crystal by up to 0.3% and shifts atoms by up to 0.04 Å, which is averaged out in the structure that is given."]}, "run_times": {"this_property": ["r²SCAN single point with band energies, 15 runs (20 atoms, 300 k-points, spin-polarised): from 2.9 min (bands at 160 k-points) to 13 min (bands at 273 k-points) on 16 vCPUs, summing to 80 min.", "BoltzTraP2, band interpolation and Boltzmann transport, 4 runs (20 atoms, 34 bands): from 6 s (77 irreducible k-points) to 14 s (1,363 irreducible k-points) on 4 vCPUs (Intel Xeon), summing to 32 s.", "Together these used 21 vCPU-hours."]}}